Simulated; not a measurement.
{"formula": "NbCuZnIn", "space_group": "Pmmm", "property": "plasma frequency and Fermi velocity", "method": {"name": "r²SCAN", "program": "The DFT code and BoltzTraP2 26.3.1", "known_error": "In our tests on 28 metals, its plasma frequencies missed the measured ones by 13% in the median and were mostly too high, most of all in the magnets Fe and FeSn, at 1.7 and 2.6 times the measured."}, "notes": ["BoltzTraP2 interpolated the bands from 510 irreducible k-points. The sums over the Fermi surface are at 300 K, without spin–orbit coupling. The plasma frequency is Drude's, unscreened. All electrons are taken to have one mean free path λ, which isn't calculated. Correlations that make electrons heavier are left out."], "values": {"plasma_frequency_eV": 4.22, "rms_fermi_velocity_1e5_m_per_s": 5.36, "resistivity_times_mean_free_path_1e-16_ohm_m2": 16.0, "lowest_plasma_frequency_eV": 4.0, "highest_plasma_frequency_eV": 4.34, "resistivity_times_mean_free_path_along_best_axis_1e-16_ohm_m2": 15.0, "resistivity_times_mean_free_path_along_worst_axis_1e-16_ohm_m2": 18.4}, "structure": {"cell": {"a": 3.946, "b": 3.978, "c": 4.114}, "sites": [["Nb", "1a", 0, 0, 0], ["Cu", "1d", 0.5, 0, 0.5], ["Zn", "1f", 0.5, 0.5, 0], ["In", "1g", 0, 0.5, 0.5]], "relaxed_in": "r²SCAN", "starting_structure": "a calculated one from the Alexandria database"}, "ground_state": {"method": "r²SCAN", "program": "dft", "energy_above_hull_meV_per_atom": 81, "magnetic_order": "none"}, "notes_on_the_results": {"notes": ["The plasma frequency is 4.34 eV along b, 4.32 along a and 4.00 along c, with a root mean square of 4.22. On their own k-mesh, these sums have 0.38 states per eV and atom at the Fermi level.", "The resistivity times λ is 15.0 × 10⁻¹⁶ Ω m² along a, 15.1 along b and 18.4 along c, with a harmonic mean of 16.0."]}, "run_times": {"this_property": ["r²SCAN single point with band energies, 3 runs (4 atoms, 686 k-points): from 19 s (bands at 200 k-points) to 23 s (bands at 510 k-points) on 4 vCPUs (Intel Xeon), summing to 61 s.", "BoltzTraP2, band interpolation and Boltzmann transport, 2 runs (4 atoms, 4 bands): 8 s (510 irreducible k-points) and 10 s (200 irreducible k-points) on 4 vCPUs (AMD EPYC).", "Together these used 5.3 vCPU-minutes."]}}